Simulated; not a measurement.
{"formula": "La3In4", "space_group": "Immm", "property": "a calculation that gave no result", "of": {"calculation": "magnetocrystalline anisotropy", "settings": {"functional": "r2SCAN", "self-consistent": false}}, "method": {"name": "magnetocrystalline anisotropy, for the crystal as relaxed in r²SCAN", "program": "dft"}, "caution": "The crystal's structure or ground state is in some doubt; see the notes after the results.", "structure": {"cell": {"a": 4.655, "b": 4.643, "c": 20.653}, "sites": [["La", "2a", 0, 0, 0], ["La", "4j", 0.5, 0, 0.3126], ["In", "4i", 0, 0, 0.4331], ["In", "4j", 0.5, 0, 0.1462]], "relaxed_in": "r²SCAN", "starting_structure": "a calculated one from the Alexandria database"}, "ground_state": {"method": "r²SCAN", "program": "dft", "energy_above_hull_meV_per_atom": 37, "magnetic_order": "ferromagnetic", "kind_of_order_is_decided_in_this_method": false}, "notes_on_the_results": {"notes": ["The anisotropy is not settled, since the spins' response to spin–orbit coupling could not be solved.", "The remaining notes are on the crystal's structure and ground state.", "The crystal's relaxation moved far from the starting structure.", "The magnetic order is undecided, since the lowest states are too close to rank with confidence. DFT often gives a metal weak moments that the real one lacks, so this one's may not be real."]}, "run_times": {"this_calculation": ["r²SCAN single point with force-theorem magnetic anisotropy, stopped by an error (7 atoms, 200 k-points, spin-polarised): 35 s on 16 vCPUs (AMD EPYC)."]}}